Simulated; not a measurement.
{"formula": "La2GeSb", "space_group": "Cmcm", "property": "Mössbauer parameters", "of": {"nucleus": "121Sb"}, "method": {"name": "r²SCAN+rVV10", "program": "dft", "known_error": "In our tests its isomer shifts missed 16 measured ones by 0.5 mm/s on average, and its quadrupole couplings missed 83 measured ones of various elements, three of them Sb's, by 10% in the median."}, "notes": ["The parameters are for atoms at rest. Velocities are for the γ ray of 37.13 keV. The coupling is eQVzz, for the ground level's tabulated quadrupole moment Q of −543 mb (Stone, IAEA, INDC(NDS)-0833, 2021).", "The isomer shift is against InSb, from the density at the nucleus by a straight line that is fitted to the measured shifts of 16 sites. In our tests that line put InSb itself at +0.47 mm/s, and not at zero. How well it ranks similar crystals hasn't been tested.", "Spin–orbit coupling is left out, which can move the gradients at and beside Sb. In our tests it moved some heavy elements' by next to nothing, and Bi's in Bi₂Se₃ by over half."], "values": {"sites": {"Sb": {"isomer_shift_mm_per_s": 0.98, "quadrupole_coupling_mm_per_s": -0.2, "Vzz_1e21_V_per_m2": 0.45, "asymmetry": 0.13, "Vzz_axis": "along c"}}}, "structure": {"cell": {"a": 4.654, "b": 24.632, "c": 4.347}, "sites": [["La", "4c", 0, 0.0608, 0.25], ["La", "4c", 0, 0.3183, 0.25], ["Ge", "4c", 0, 0.4623, 0.25], ["Sb", "4c", 0, 0.1876, 0.25]], "relaxed_in": "r²SCAN+rVV10", "starting_structure": "a calculated one from the Alexandria database"}, "ground_state": {"method": "r²SCAN+rVV10", "program": "dft", "energy_above_hull_meV_per_atom": 73, "magnetic_order": "none"}, "notes_on_the_results": {"notes": ["By Löwdin's projections, Sb's valence shell holds 1.51 s and 3.83 p electrons, of which the p orbital along the axis of Vzz holds 1.28 electrons, and the two across it 1.27 each on average. These counts move charge from anions to cations, so they compare only between sites with like neighbours, and to about 0.03 electron. In our tests an imbalance of under 0.2 electron followed the gradient poorly. In a few test crystals an s electron was worth about −19 mm/s of shift, and a p electron +1."]}, "run_times": {"this_property": ["r²SCAN+rVV10 single point with electric field gradients, 2 runs (8 atoms): 14 s (800 k-points) and 25 s (1,728 k-points) on 16 vCPUs (AMD EPYC).", "r²SCAN+rVV10 single point (8 atoms, 336 k-points): 31 s on 4 vCPUs (AMD EPYC).", "Together these used 12 vCPU-minutes."]}}